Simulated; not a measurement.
{"formula": "CdGaSbSe", "space_group": "R3m", "property": "point defect", "of": {"defect": "C on Sb's site"}, "method": {"name": "DD-RSH-CAM supercell at one k-point, with the atoms held where r²SCAN+rVV10 left them after a search in PBEsol, and corrected for its size", "program": "VASP 6.6.1, with our DFT code for the band gap and the permittivities, and pydefect 0.10.1 for the correction", "known_error": "Four deep acceptors' levels were 0.4 to 1.2 eV deeper than measured."}, "notes": ["Charges from +1 to −1 were calculated, in a supercell of 48 atoms whose images lie 11.4 Å apart. There, at one mean-value k-point, away from Γ, VASP relaxed eight defect structures with PBEsol, and then, with r²SCAN+rVV10, the best at each charge that the defect held. A relaxation stops, often at its first step in the second functional, once it is predicted to gain under 4 meV more in the first or 8 meV in the second, and that gain is counted. One that runs out of steps may have up to 50 meV left. The size correction (after Kumagai and Oba) uses a static permittivity of 12.5 to 12.9 by axis.", "Only the nearest neighbours are listed, so longer bonds may be left out.", "A shallow level's depth isn't the hybrid's own, since the model takes its mass and permittivity from the study in r²SCAN.", "The remaining notes are on the crystal's structure and ground state.", "Without spin–orbit coupling, a narrow gap in r²SCAN+rVV10 of a compound of Sb, Te, Hg or Tl can be too wide as well as too narrow.", "With spin–orbit coupling a gap in r²SCAN+rVV10 is usually too narrow, so it needn't be nearer the real one than the gap without."], "caution": "Some of these results are doubtful; see the notes after them.", "values": {"host_band_gap_eV": 1.14, "stable_charges": [0, -1], "transition_levels": [{"charges": "0/-1", "above_valence_band_eV": 0.03, "below_conduction_band_eV": 1.11, "kind": "shallow acceptor"}]}, "structure": {"cell": {"a": 4.305, "c": 21.238}, "sites": [["Cd", "3a", 0, 0, 0], ["Ga", "3a", 0, 0, 0.4956], ["Sb", "3a", 0, 0, 0.8692], ["Se", "3a", 0, 0, 0.3799]], "relaxed_in": "r²SCAN+rVV10", "starting_structure": "a guess, made by putting other elements into a structure that a learned potential had relaxed, and scaling its cell"}, "ground_state": {"method": "r²SCAN+rVV10", "program": "our DFT code", "energy_above_hull_meV_per_atom": 13, "magnetic_order": "none"}, "notes_on_the_results": {"notes": ["VASP then ran DD-RSH-CAM on two of the defect's structures and on the perfect cell, with the atoms held. Those are the states that were stable in r²SCAN or might become so, and the hybrid hasn't tested any other charge. The valence-band top is the perfect cell's highest level, moved by r²SCAN's step from its k-point to the true top, and the gap of 1.1 eV is DD-RSH-CAM's by our DFT code. These values leave out spin–orbit coupling, which narrows the ground state's gap by 0.20 eV. DD-RSH-CAM's share of exact exchange falls from 100% at short range to 10% at long range, which is the inverse of the crystal's electronic permittivity, and is half way between at 0.4 Å.", "As the Fermi level rises through the gap, the defect's charge goes from 0 to −1. (0/−1) is shallow: no deeper state of its hole was found, and a hydrogen-like model with a calculated band mass of 0.31 free-electron masses binds it by roughly 0.026 eV. No positive state was found to be stable in the gap.", "Counting from the valence-band top, the study from r²SCAN+rVV10's energies, in HSE06's gap of 1.0 eV, has (0/−1) shallow, about 0.026 eV from the valence-band top by a hydrogen-like model.", "At a charge of −1, it has 3 Ga at 2.05 Å and 1 Cd at 2.28 Å, where Sb had 3 Ga at 2.63 Å and 1 Cd at 2.78 Å.", "In DD-RSH-CAM some of the charge is in a band at a charge of 0, so that state is left out.", "These further numbers aren't settled. A state at a charge of 0 isn't counted, since some of the charge is in a band. If it is counted, then by DD-RSH-CAM's own states, at 0 and −1, (0/−1) lies 0.02 eV inside the valence band. The energy of so spread a hole depends on the cell. At its one k-point, the perfect crystal's highest filled level lies 0.35 eV below the valence-band top, and the hole gains up to 0.16 eV by exchange with itself."]}, "run_times": {"this_property": ["Our DFT code, r²SCAN DFPT permittivity and Born charges with their ground state (4 atoms, 392 k-points, further k-points of its own for the field's response): 45 s on 16 vCPUs (AMD EPYC).", "Our DFT code, RPA@r²SCAN dielectric matrix at one q-point with its ground state (4 atoms, 4 k-points, 1,020 empty bands, 150 eV screening cutoff): 5 s on 16 vCPUs (AMD EPYC).", "Our DFT code, DD-RSH-CAM single point (4 atoms, 196 k-points): 53 s on 16 vCPUs (AMD EPYC).", "Our DFT code, DD-RSH-CAM's screened stand-in single point with band energies (4 atoms, 196 k-points, bands at 3 k-points): 56 s on 16 vCPUs (AMD EPYC).", "Our DFT code, r²SCAN single point, 2 runs (4 atoms): 6 s (108 k-points) and 8 s (392 k-points) on 4 vCPUs (AMD EPYC).", "Our DFT code, r²SCAN single point with band energies, 4 runs (4 atoms, 196 k-points): from 7 s (bands at 21 k-points) to 24 s (bands at 150 k-points) on 4 vCPUs (AMD EPYC), summing to 47 s.", "Our DFT code, HSE06 single point with band energies (4 atoms, 196 k-points, bands at 3 k-points): 65 s on 16 vCPUs (AMD EPYC).", "Our DFT code, r²SCAN single point with band energies (4 atoms, 196 k-points, bands at 4 k-points): 8 s on 4 vCPUs (AMD EPYC).", "Our DFT code, r²SCAN DFPT Γ-point phonons, permittivity and Born charges with their ground state (4 atoms, 392 k-points, further k-points of its own for the field's response): 49 s on 16 vCPUs (AMD EPYC).", "pydefect, finite-size charge corrections, 8 runs: 2 to 3 s each on 4 vCPUs, summing to 19 s.", "Its runs, timed or not, include those on the perfect crystal, and the semilocal search for the defect's structures."]}}